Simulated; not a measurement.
{"formula": "Bi2FeSbO8", "space_group": "Cmmm", "property": "surface energy and work function", "of": {"face": "(0 1 0)", "termination": "2 O, with Bi2FeSbO4 at 1.25 Å beneath it as cut"}, "method": {"name": "r²SCAN on a slab", "program": "dft", "known_error": "In our r²SCAN tests on four faces of Fe and Ni, work functions were 0.25 to 1.0 eV too low, and Fe's mean surface energy matched measurement; other magnets' are untested."}, "notes": ["The slab was started in the crystal's magnetic order, and no other was tried at the face.", "The surface stress is rough: in our test on one face of a metal, it went from 0.8 to 1.9 N/m with the mesh and the thickness.", "The moments are sizes, for each element's outermost atoms, however deep those lie. Each is within a sphere whose radius is about 0.4 of its atom's shortest bond, so a change in that bond at the face changes the value by that alone.", "The cut breaks 8.8 Bi–O (2.23 Å) bonds per nm², for the two new faces together.", "The slab's atoms weren't shaken in DFT, so any distortion that orders the orbitals at the face may have been missed. In our tests with a U on six faces whose ions have a choice of orbitals, shaking lowered two surface energies, by 12 and 23%.", "The slab is bare and stoichiometric. A learned potential (PET-OMat) chose its cut and starting positions, from which r²SCAN relaxed it, with its middle held. A reconstruction may have been missed, and no other thickness was tried.", "The values leave out spin–orbit coupling.", "The remaining notes are on the crystal's structure and ground state.", "Without a U, r²SCAN can turn an insulating oxide or halide with moments into a metal.", "r²SCAN can give a metal moments that are too large, or that the real one lacks, and can choose the wrong order."], "caution": "Some of these results are doubtful; see the notes after them.", "values": {"surface_energy_J_per_m2": 0.44, "work_function_eV": null, "tensile_surface_stress_averaged_over_directions_N_per_m": 1.0, "outer_atoms_move_out_from_slab_middle_A": {"O": -0.27}, "moment_within_spheres_of_topmost_atoms_μB": {"Fe": 3.01}, "their_moment_within_spheres_in_the_crystal_μB": {"Fe": 3.72}}, "structure": {"cell": {"a": 6.831, "b": 6.959, "c": 6.627}, "sites": [["Bi", "4k", 0, 0, 0.2446], ["Fe", "2b", 0.5, 0, 0], ["Sb", "2c", 0.5, 0, 0.5], ["O", "4g", 0.2192, 0, 0], ["O", "4h", 0.2086, 0, 0.5], ["O", "8n", 0, 0.3198, 0.2613]], "relaxed_in": "r²SCAN", "starting_structure": "a calculated one from the Alexandria database", "slab": {"atoms": 72, "thickness_A": 10.4, "surface_cell": {"a": 6.83, "b": 13.25, "gamma": 90.0}}}, "ground_state": {"method": "r²SCAN", "program": "dft", "energy_above_hull_meV_per_atom": 137, "magnetic_order": "antiferromagnetic", "kind_of_order_is_decided_in_this_method": false}, "notes_on_the_results": {"notes": ["The crystal has next to no gap, but the slab has one of 0.35 eV, and its Fermi level is taken at the middle of that. So its levels are unreliable, and aren't given as values.", "In r²SCAN+U (U = 2.5 eV on Fe) the crystal is a metal. Here it's relaxed and cut without the U, which our slabs keep only for closed shells, or for magnets with a clear gap. The slab's d or f electrons may still have settled in other orbitals than the crystal's, which isn't checked directly.", "The remaining notes are on the crystal's structure and ground state.", "The magnetic order is undecided, since the lowest states are too close to rank with confidence."]}, "run_times": {"this_property": ["The learned potential PET-OMat, first guess at the structure, which DFT may not use (24 atoms): 12 s on 4 vCPUs (AMD EPYC).", "The learned potential PET-OMat, screening and relaxations of candidate slabs, 4 runs: from 2.4 min (at most 96 atoms, 1 face) to 6.6 min (at most 96 atoms, 9 faces) on 16 vCPUs (AMD EPYC), summing to 17 min.", "r²SCAN relaxation in a fixed cell, 3 runs (spin-polarised, cell with vacuum): from 2.1 min (72 atoms, 18 k-points, 10 steps) to 6.2 min (48 atoms, 36 k-points, 11 steps) on 16 vCPUs, summing to 13 min.", "r²SCAN single point, 6 runs (spin-polarised): from 55 s (48 atoms, 320 k-points) to 4.5 min (72 atoms, 60 k-points, cell with vacuum) on 16 vCPUs, summing to 10 min.", "r²SCAN single point with band energies (72 atoms, 40 k-points, bands at 14 k-points, spin-polarised, cell with vacuum): 2.1 min on 16 vCPUs (AMD EPYC).", "Together these used 11 vCPU-hours.", "These runs were for 3 cuts of its faces together."]}}